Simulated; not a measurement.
{"material": "amorphous Ta₂Ti₂O₉ on GaSb", "family": "amorphous insulators on silicon, germanium and other cubic channels", "design": {"channel": "GaSb", "host": "Ta", "guest": "Ti", "share": 0.5, "nitrogen": 0}, "what": "one periodic stack of amorphous Ta₂Ti₂O₉ and GaSb(001), with two interfaces", "formula": "Ga48Ta24Ti24O120Sb40", "method": "A stack is periodic, with two abrupt interfaces on GaSb(001), and has no native oxide, interlayer, hydrogen or fixed charge. Both of the channel's faces end in Ga. The insulator has just enough extra anions to take the electrons of the faces' cut bonds. The insulator was melted and quenched between the faces by the learned potential PET-MAD, with every mass set to 25 u, under restraints that keep the channel whole, its back bonds free of anions, the anions apart and the film unpolarised. Then r²SCAN relaxed it for up to about eight steps at one k-point, with the channel's inner planes held, and lined up the two sides by the potentials at their atoms. The insulator's edges are medians over 6 cells of the glass alone, which PET-MAD quenched and r²SCAN relaxed. They are from PBE0 with 1/ε∞ of exact exchange, in one snapshot of PET-MAD's zero-point and 300 K vibrations. The channel's edges are HSE06's at r²SCAN's lattice, with the valence edge raised as spin–orbit coupling raises r²SCAN's. The code is our DFT code, but for the channel's lattice and spin–orbit shift and the glass's ε∞, which are VASP's.", "check_against_measurements": {"summary": "This method failed its check, against internal photoemission from one group on 12 channels and photoemission from seven groups on silicon. Between channels, a change in the insulator's conduction edge over the channel's valence edge was 0.68 eV off (root mean square), where 0.5 was allowed and predicting no change gives 0.70. A change of insulator was 0.69 eV off for electrons, against 0.64, and 0.87 for holes, against 0.92. Without silica, both were about twice as far off as predicting no change. Against internal photoemission, the conduction edges of insulators other than silica lay 0.5 eV too low on silicon, on average, and 0.5 eV too high on germanium. Barriers for holes were 0.7 eV too high on average, and Al₂O₃'s and HfO₂'s on silicon 0.9 to 2.3 eV too high. Nine of the alloy channels weren't compared, SiGe among them. The channel's gap, which the barrier for electrons subtracts, is unchecked, as are the density, the permittivity and the bonds.", "properties": {}}, "caveats": ["The potential feels no long-range field, and it sets where the ions near the interface end up, and so the interface's dipole. Melting eight pairs again in r²SCAN moved their mean barriers by up to 0.7 eV, and the standard errors leave that out.", "A stack has a gap if r²SCAN gives it over 0.3 eV at its one k-point. The others are averaged in, and the mean is unsound if they are the majority.", "By our own rule, a cell is partly crystallised if its cations' strongest Bragg peak is over half a perfect crystal's. Glassy ones have 0.15 to 0.4 of it, and some lie between.", "The hybrid's gaps of these glasses can miss those of real films by about 2 eV either way. Silica's is 9.9 eV against a measured 8.9 (Afanas'ev and Stesmans, 2000)."], "this_stack": {"electron_barrier_ev": 0.9, "hole_barrier_ev": 3.735, "r2scan_gap_at_one_k_point_ev": 0.701}, "mean_of_all_stacks": {"electron_barrier_ev": 1.053, "hole_barrier_ev": 3.582, "percent_with_a_gap": 100.0}, "partly_crystallised": false, "strongest_bragg_peak_of_the_cations": 0.19, "mean_atom_of_the_channel_faces": {"bonds_to_insulator_anions": 2.0, "bonds_to_insulator_cations": 0.062, "bonds_along_the_face": 0.0, "share_with_under_four_bonds": 0.062}, "largest_force_left_ev_angstrom": 0.202, "quench_ps": 14.1, "structure_from_learned_potential": {"lattice_angstrom": [[12.272, 0.0, 0.0], [0.0, 12.272, 0.0], [0.0, 0.0, 33.582]], "sites_fractional": [["Ga", 0.0344, 0.9971, 0.4636], ["Ga", 0.2282, 0.1871, 0.468], ["Ga", 0.9859, 0.4771, 0.4492], ["Ga", 0.287, 0.7982, 0.4567], ["Ga", 0.4784, 0.9842, 0.4536], ["Ga", 0.7835, 0.2833, 0.4413], ["Ga", 0.539, 0.5593, 0.4598], ["Ga", 0.7383, 0.7406, 0.4553], ["Sb", 0.1406, 0.3613, 0.4169], ["Sb", 0.3687, 0.1252, 0.4108], ["Sb", 0.1294, 0.8745, 0.4093], ["Sb", 0.3779, 0.6341, 0.4149], ["Sb", 0.6178, 0.3883, 0.4119], ["Sb", 0.8829, 0.1098, 0.4147], ["Sb", 0.6251, 0.8773, 0.4106], ["Sb", 0.8755, 0.6272, 0.4092], ["Ga", 0.0042, 0.2484, 0.3689], ["Ga", 0.2487, 0.0023, 0.3643], ["Ga", 0.0006, 0.7497, 0.3651], ["Ga", 0.2506, 0.4982, 0.3692], ["Ga", 0.4994, 0.2528, 0.3668], ["Ga", 0.7507, 0.0017, 0.3663], ["Ga", 0.5008, 0.7514, 0.3659], ["Ga", 0.7505, 0.5015, 0.3647], ["Sb", 0.125, 0.125, 0.3198], ["Sb", 0.375, 0.375, 0.3198], ["Sb", 0.125, 0.625, 0.3198], ["Sb", 0.375, 0.875, 0.3198], ["Sb", 0.625, 0.125, 0.3198], ["Sb", 0.875, 0.375, 0.3198], ["Sb", 0.625, 0.625, 0.3198], ["Sb", 0.875, 0.875, 0.3198], ["Ga", 0.0, 0.0, 0.2741], ["Ga", 0.25, 0.25, 0.2741], ["Ga", 0.0, 0.5, 0.2741], ["Ga", 0.25, 0.75, 0.2741], ["Ga", 0.5, 0.0, 0.2741], ["Ga", 0.75, 0.25, 0.2741], ["Ga", 0.5, 0.5, 0.2741], ["Ga", 0.75, 0.75, 0.2741], ["Sb", 0.125, 0.375, 0.2284], ["Sb", 0.375, 0.125, 0.2284], ["Sb", 0.125, 0.875, 0.2284], ["Sb", 0.375, 0.625, 0.2284], ["Sb", 0.625, 0.375, 0.2284], ["Sb", 0.875, 0.125, 0.2284], ["Sb", 0.625, 0.875, 0.2284], ["Sb", 0.875, 0.625, 0.2284], ["Ga", 0.0, 0.25, 0.1827], ["Ga", 0.25, 0.0, 0.1827], ["Ga", 0.0, 0.75, 0.1827], ["Ga", 0.25, 0.5, 0.1827], ["Ga", 0.5, 0.25, 0.1827], ["Ga", 0.75, 0.0, 0.1827], ["Ga", 0.5, 0.75, 0.1827], ["Ga", 0.75, 0.5, 0.1827], ["Sb", 0.125, 0.125, 0.137], ["Sb", 0.375, 0.375, 0.137], ["Sb", 0.125, 0.625, 0.137], ["Sb", 0.375, 0.875, 0.137], ["Sb", 0.625, 0.125, 0.137], ["Sb", 0.875, 0.375, 0.137], ["Sb", 0.625, 0.625, 0.137], ["Sb", 0.875, 0.875, 0.137], ["Ga", 0.0082, 0.9885, 0.0913], ["Ga", 0.25, 0.2522, 0.0922], ["Ga", 0.0043, 0.4952, 0.095], ["Ga", 0.2421, 0.7644, 0.0893], ["Ga", 0.5011, 0.9941, 0.0902], ["Ga", 0.7373, 0.2589, 0.0931], ["Ga", 0.5007, 0.5004, 0.0904], ["Ga", 0.7356, 0.7661, 0.0905], ["Sb", 0.1173, 0.3689, 0.0491], ["Sb", 0.367, 0.1186, 0.0473], ["Sb", 0.1061, 0.8647, 0.0371], ["Sb", 0.3818, 0.6418, 0.05], ["Sb", 0.6, 0.3549, 0.0428], ["Sb", 0.8605, 0.1147, 0.0586], ["Sb", 0.6309, 0.8927, 0.0398], ["Sb", 0.8562, 0.6077, 0.0544], ["Ga", 0.9582, 0.2409, 0.0098], ["Ga", 0.1976, 0.0457, 0.0038], ["Ga", 0.0198, 0.6204, 0.0076], ["Ga", 0.2616, 0.4967, 0.0163], ["Ga", 0.5093, 0.187, 0.9935], ["Ga", 0.7595, 0.0565, 0.9926], ["Ga", 0.5134, 0.7486, 0.9999], ["Ga", 0.7641, 0.4505, 0.0098], ["Ti", 0.5351, 0.593, 0.6228], ["O", 0.6849, 0.8135, 0.6893], ["Ta", 0.0477, 0.8341, 0.6697], ["O", 0.9422, 0.3333, 0.5565], ["Ti", 0.9138, 0.0244, 0.8482], ["O", 0.2047, 0.9757, 0.5582], ["O", 0.9875, 0.5183, 0.5018], ["O", 0.6778, 0.1143, 0.5545], ["O", 0.9278, 0.8959, 0.8851], ["O", 0.6594, 0.3238, 0.8539], ["O", 0.6149, 0.7145, 0.6239], ["O", 0.3721, 0.4159, 0.9927], ["Ta", 0.5744, 0.4566, 0.7208], ["Ti", 0.1184, 0.1585, 0.8478], ["O", 0.8497, 0.5451, 0.5621], ["O", 0.5537, 0.5195, 0.6679], ["O", 0.0321, 0.1372, 0.8989], ["Ta", 0.136, 0.2148, 0.9382], ["Ta", 0.2274, 0.6862, 0.7219], ["Ti", 0.882, 0.4348, 0.5223], ["Ti", 0.3754, 0.6789, 0.9131], ["O", 0.1006, 0.29, 0.8286], ["O", 0.8738, 0.1665, 0.6152], ["Ti", 0.5418, 0.1445, 0.5351], ["Ti", 0.691, 0.6217, 0.9408], ["Ta", 0.2944, 0.9319, 0.6651], ["O", 0.196, 0.7725, 0.5006], ["O", 0.3102, 0.6862, 0.7685], ["Ta", 0.2862, 0.1052, 0.568], ["O", 0.8504, 0.9889, 0.5645], ["O", 0.4566, 0.0676, 0.777], ["Ta", 0.7974, 0.3989, 0.8564], ["Ti", 0.9059, 0.4301, 0.9379], ["O", 0.653, 0.1586, 0.633], ["Ta", 0.1193, 0.6129, 0.9282], ["O", 0.8861, 0.3712, 0.9944], ["O", 0.6462, 0.8727, 0.9279], ["O", 0.9987, 0.5126, 0.6854], ["Ta", 0.3602, 0.1117, 0.9084], ["O", 0.8073, 0.9675, 0.8148], ["O", 0.4576, 0.7765, 0.9473], ["Ta", 0.2741, 0.3886, 0.7445], ["O", 0.3236, 0.6147, 0.8551], ["O", 0.8296, 0.6897, 0.7248], ["O", 0.2034, 0.7391, 0.5815], ["O", 0.7696, 0.4736, 0.7078], ["O", 0.7876, 0.7815, 0.5799], ["O", 0.2459, 0.1153, 0.8187], ["O", 0.3116, 0.2382, 0.7516], ["O", 0.8111, 0.716, 0.9403], ["Ti", 0.7699, 0.5253, 0.603], ["O", 0.9045, 0.8156, 0.651], ["Ti", 0.0476, 0.8148, 0.8576], ["Ti", 0.3756, 0.1794, 0.7948], ["O", 0.5906, 0.0804, 0.7104], ["O", 0.662, 0.4214, 0.768], ["Ta", 0.0068, 0.2655, 0.7778], ["Ti", 0.1196, 0.0191, 0.7316], ["O", 0.419, 0.7854, 0.8747], ["O", 0.8106, 0.8166, 0.4951], ["Ti", 0.5152, 0.9831, 0.7383], ["O", 0.413, 0.9389, 0.7027], ["O", 0.3187, 0.99, 0.8747], ["O", 0.5221, 0.3681, 0.9163], ["Ti", 0.5897, 0.423, 0.5379], ["O", 0.7253, 0.4058, 0.5214], ["O", 0.7606, 0.4931, 0.9542], ["Ta", 0.506, 0.3409, 0.8588], ["O", 0.2857, 0.4352, 0.7967], ["O", 0.6187, 0.5062, 0.5877], ["O", 0.1612, 0.5025, 0.8963], ["Ti", 0.5678, 0.1909, 0.6748], ["O", 0.6177, 0.6458, 0.9842], ["O", 0.6039, 0.3174, 0.6984], ["O", 0.0896, 0.1627, 0.9911], ["Ta", 0.127, 0.4414, 0.6672], ["O", 0.2416, 0.71, 0.9295], ["O", 0.72, 0.9468, 0.627], ["O", 0.1606, 0.5979, 0.988], ["O", 0.1961, 0.8033, 0.8431], ["O", 0.8177, 0.3987, 0.6236], ["O", 0.5185, 0.7009, 0.8139], ["O", 0.1247, 0.699, 0.6641], ["O", 0.7426, 0.8073, 0.8662], ["Ti", 0.2433, 0.493, 0.8458], ["Ta", 0.2681, 0.6683, 0.6257], ["O", 0.225, 0.1919, 0.8892], ["Ti", 0.9248, 0.3052, 0.6081], ["O", 0.1826, 0.9574, 0.7732], ["O", 0.333, 0.816, 0.6343], ["O", 0.7253, 0.736, 0.7954], ["Ta", 0.2444, 0.9441, 0.8255], ["O", 0.7389, 0.5316, 0.8393], ["Ta", 0.1378, 0.8385, 0.544], ["O", 0.6015, 0.6183, 0.735], ["O", 0.1316, 0.9224, 0.6393], ["O", 0.6138, 0.8812, 0.7633], ["O", 0.2094, 0.8427, 0.707], ["Ta", 0.5107, 0.8869, 0.9037], ["O", 0.2364, 0.0835, 0.9509], ["O", 0.1954, 0.5219, 0.6288], ["Ti", 0.8104, 0.4185, 0.7591], ["O", 0.8749, 0.3462, 0.8134], ["O", 0.2171, 0.0747, 0.6932], ["O", 0.8226, 0.9444, 0.9627], ["O", 0.3695, 0.8752, 0.8048], ["O", 0.8126, 0.314, 0.9074], ["O", 0.32, 0.0455, 0.6288], ["O", 0.8662, 0.1579, 0.9673], ["O", 0.2378, 0.2139, 0.6054], ["Ta", 0.7489, 0.7972, 0.6351], ["O", 0.3425, 0.3924, 0.8768], ["O", 0.8047, 0.6248, 0.6446], ["O", 0.5197, 0.491, 0.8418], ["O", 0.4142, 0.2196, 0.9504], ["O", 0.3924, 0.5453, 0.9328], ["Ta", 0.7557, 0.0778, 0.5996], ["O", 0.3957, 0.607, 0.6045], ["O", 0.9808, 0.7428, 0.8195], ["O", 0.445, 0.1869, 0.8711], ["O", 0.4593, 0.0067, 0.9319], ["O", 0.0056, 0.3092, 0.9368], ["O", 0.1153, 0.55, 0.82], ["O", 0.8895, 0.3, 0.7426], ["Ti", 0.0184, 0.6186, 0.7895], ["Ti", 0.2789, 0.1871, 0.6578], ["O", 0.2252, 0.3331, 0.9466], ["O", 0.6492, 0.642, 0.4774], ["O", 0.9689, 0.1427, 0.8217], ["O", 0.0127, 0.9283, 0.7132], ["O", 0.0528, 0.139, 0.7516], ["Ta", 0.3795, 0.3885, 0.9372], ["Ta", 0.6881, 0.7387, 0.7384], ["O", 0.2275, 0.323, 0.6841], ["O", 0.0841, 0.6767, 0.7463], ["O", 0.5382, 0.0878, 0.4872], ["O", 0.9044, 0.4818, 0.8873], ["Ti", 0.89, 0.1879, 0.9168], ["O", 0.4991, 0.4919, 0.5061], ["O", 0.4357, 0.0802, 0.5658], ["O", 0.4627, 0.2918, 0.8067], ["O", 0.0034, 0.7802, 0.5645], ["O", 0.8792, 0.3696, 0.4679], ["O", 0.5733, 0.9317, 0.8533], ["Ti", 0.3758, 0.7295, 0.8177], ["O", 0.5283, 0.2895, 0.5429], ["O", 0.0442, 0.3373, 0.6385], ["O", 0.1038, 0.1179, 0.4782], ["O", 0.2785, 0.1839, 0.5213], ["O", 0.6033, 0.636, 0.8963], ["O", 0.9078, 0.5273, 0.7705], ["O", 0.3813, 0.8951, 0.4776], ["O", 0.0156, 0.9175, 0.5115], ["O", 0.8236, 0.0848, 0.885], ["O", 0.9861, 0.5558, 0.956], ["Ti", 0.6071, 0.6038, 0.8428], ["Ta", 0.8799, 0.8533, 0.5418], ["Ti", 0.8649, 0.5746, 0.6922], ["O", 0.1132, 0.3518, 0.7546], ["O", 0.207, 0.5136, 0.7153], ["Ta", 0.8028, 0.8548, 0.919], ["O", 0.4273, 0.436, 0.7332], ["O", 0.6297, 0.1154, 0.9796], ["O", 0.0423, 0.7172, 0.8998], ["Ta", 0.6893, 0.8724, 0.8204], ["O", 0.3277, 0.6562, 0.6808], ["O", 0.0801, 0.9761, 0.8451], ["O", 0.4209, 0.2073, 0.6656]]}, "structure_after_r2scan": {"lattice_angstrom": [[12.272, 0.0, 0.0], [0.0, 12.272, 0.0], [0.0, 0.0, 33.582]], "sites_fractional": [["Ga", 0.0273, 0.9996, 0.4601], ["Ga", 0.2279, 0.185, 0.4651], ["Ga", 0.9988, 0.4832, 0.4473], ["Ga", 0.2866, 0.7913, 0.4513], ["Ga", 0.4797, 0.9741, 0.4498], ["Ga", 0.7685, 0.2934, 0.454], ["Ga", 0.5427, 0.539, 0.4564], ["Ga", 0.734, 0.7302, 0.4548], ["Sb", 0.1457, 0.3598, 0.4161], ["Sb", 0.3721, 0.122, 0.4102], ["Sb", 0.1292, 0.8764, 0.4075], ["Sb", 0.3808, 0.6266, 0.4145], ["Sb", 0.6234, 0.3848, 0.4081], ["Sb", 0.8706, 0.1184, 0.42], ["Sb", 0.6284, 0.8703, 0.4093], ["Sb", 0.8802, 0.6282, 0.4094], ["Ga", 1.0, 0.2459, 0.3708], ["Ga", 0.25, 0.0032, 0.3633], ["Ga", 0.0017, 0.7514, 0.3641], ["Ga", 0.2522, 0.498, 0.3682], ["Ga", 0.4984, 0.2511, 0.3658], ["Ga", 0.7526, 0.0038, 0.3674], ["Ga", 0.4997, 0.7479, 0.3655], ["Ga", 0.7551, 0.504, 0.3639], ["Sb", 0.125, 0.125, 0.3198], ["Sb", 0.375, 0.375, 0.3198], ["Sb", 0.125, 0.625, 0.3198], ["Sb", 0.375, 0.875, 0.3198], ["Sb", 0.625, 0.125, 0.3198], ["Sb", 0.875, 0.375, 0.3198], ["Sb", 0.625, 0.625, 0.3198], ["Sb", 0.875, 0.875, 0.3198], ["Ga", 0.0, 0.0, 0.2741], ["Ga", 0.25, 0.25, 0.2741], ["Ga", 0.0, 0.5, 0.2741], ["Ga", 0.25, 0.75, 0.2741], ["Ga", 0.5, 0.0, 0.2741], ["Ga", 0.75, 0.25, 0.2741], ["Ga", 0.5, 0.5, 0.2741], ["Ga", 0.75, 0.75, 0.2741], ["Sb", 0.125, 0.375, 0.2284], ["Sb", 0.375, 0.125, 0.2284], ["Sb", 0.125, 0.875, 0.2284], ["Sb", 0.375, 0.625, 0.2284], ["Sb", 0.625, 0.375, 0.2284], ["Sb", 0.875, 0.125, 0.2284], ["Sb", 0.625, 0.875, 0.2284], ["Sb", 0.875, 0.625, 0.2284], ["Ga", 0.0, 0.25, 0.1827], ["Ga", 0.25, 0.0, 0.1827], ["Ga", 0.0, 0.75, 0.1827], ["Ga", 0.25, 0.5, 0.1827], ["Ga", 0.5, 0.25, 0.1827], ["Ga", 0.75, 0.0, 0.1827], ["Ga", 0.5, 0.75, 0.1827], ["Ga", 0.75, 0.5, 0.1827], ["Sb", 0.125, 0.125, 0.137], ["Sb", 0.375, 0.375, 0.137], ["Sb", 0.125, 0.625, 0.137], ["Sb", 0.375, 0.875, 0.137], ["Sb", 0.625, 0.125, 0.137], ["Sb", 0.875, 0.375, 0.137], ["Sb", 0.625, 0.625, 0.137], ["Sb", 0.875, 0.875, 0.137], ["Ga", 0.0008, 0.995, 0.0921], ["Ga", 0.2501, 0.2536, 0.0921], ["Ga", 0.9993, 0.5018, 0.0938], ["Ga", 0.2518, 0.7562, 0.0903], ["Ga", 0.5027, 0.9919, 0.0885], ["Ga", 0.7398, 0.2548, 0.0927], ["Ga", 0.4987, 0.5021, 0.0901], ["Ga", 0.7397, 0.7606, 0.0886], ["Sb", 0.1214, 0.3776, 0.0488], ["Sb", 0.3726, 0.1268, 0.0448], ["Sb", 0.1257, 0.8809, 0.0401], ["Sb", 0.386, 0.6427, 0.0446], ["Sb", 0.6029, 0.3575, 0.0428], ["Sb", 0.8605, 0.116, 0.0529], ["Sb", 0.6305, 0.8871, 0.0357], ["Sb", 0.8694, 0.6191, 0.0469], ["Ga", 0.9747, 0.2522, 0.0127], ["Ga", 0.2091, 0.058, 0.0005], ["Ga", 0.0489, 0.6908, 0.0139], ["Ga", 0.2561, 0.5064, 0.011], ["Ga", 0.5124, 0.1991, 0.9899], ["Ga", 0.7513, 0.0526, 0.9884], ["Ga", 0.5126, 0.7484, 0.9901], ["Ga", 0.7707, 0.4516, 0.0124], ["Ti", 0.5427, 0.5629, 0.6142], ["O", 0.6607, 0.7766, 0.6771], ["Ta", 0.0616, 0.8062, 0.6778], ["O", 0.9477, 0.3237, 0.5519], ["Ti", 0.8907, 0.0169, 0.8405], ["O", 0.2028, 0.9612, 0.5547], ["O", 0.9993, 0.5125, 0.5023], ["O", 0.675, 0.0642, 0.5562], ["O", 0.9117, 0.893, 0.8768], ["O", 0.6465, 0.3337, 0.8489], ["O", 0.6585, 0.6542, 0.6119], ["O", 0.3646, 0.4216, 0.9857], ["Ta", 0.5655, 0.4393, 0.7149], ["Ti", 0.1102, 0.1427, 0.8453], ["O", 0.8215, 0.5316, 0.5522], ["O", 0.5498, 0.5072, 0.6624], ["O", 0.0291, 0.1293, 0.8965], ["Ta", 0.1298, 0.2152, 0.9337], ["Ta", 0.2441, 0.6613, 0.7166], ["Ti", 0.8922, 0.4276, 0.5178], ["Ti", 0.3505, 0.6877, 0.9085], ["O", 0.0972, 0.2764, 0.825], ["O", 0.8726, 0.16, 0.6113], ["Ti", 0.5473, 0.1119, 0.5346], ["Ti", 0.6993, 0.6029, 0.931], ["Ta", 0.2934, 0.9168, 0.6627], ["O", 0.1983, 0.7576, 0.4955], ["O", 0.3235, 0.6647, 0.7642], ["Ta", 0.2851, 0.0901, 0.5647], ["O", 0.8656, 0.9775, 0.5634], ["O", 0.4522, 0.0588, 0.7778], ["Ta", 0.7865, 0.3984, 0.8532], ["Ti", 0.8893, 0.4191, 0.937], ["O", 0.6527, 0.1309, 0.6312], ["Ta", 0.0983, 0.6093, 0.9232], ["O", 0.8819, 0.3616, 0.9915], ["O", 0.6295, 0.8645, 0.9174], ["O", 0.0054, 0.4969, 0.6804], ["Ta", 0.3613, 0.1178, 0.9053], ["O", 0.7835, 0.961, 0.8075], ["O", 0.4356, 0.7878, 0.9411], ["Ta", 0.2673, 0.3679, 0.7423], ["O", 0.3136, 0.6163, 0.8478], ["O", 0.819, 0.6911, 0.7184], ["O", 0.2127, 0.7247, 0.5772], ["O", 0.7695, 0.4693, 0.7064], ["O", 0.8051, 0.7727, 0.5803], ["O", 0.2419, 0.102, 0.8191], ["O", 0.3002, 0.2221, 0.7557], ["O", 0.8047, 0.713, 0.9337], ["Ti", 0.7672, 0.5221, 0.5995], ["O", 0.9224, 0.79, 0.6552], ["Ti", 0.0353, 0.8112, 0.8528], ["Ti", 0.3792, 0.1711, 0.7991], ["O", 0.5912, 0.0809, 0.7118], ["O", 0.6514, 0.3919, 0.7593], ["Ta", 0.9995, 0.2623, 0.7768], ["Ti", 0.1203, 0.0216, 0.731], ["O", 0.4139, 0.7761, 0.8686], ["O", 0.8053, 0.807, 0.495], ["Ti", 0.5112, 0.9819, 0.7361], ["O", 0.4154, 0.9398, 0.6991], ["O", 0.3377, 0.9787, 0.8717], ["O", 0.5098, 0.3811, 0.9071], ["Ti", 0.6034, 0.3869, 0.5326], ["O", 0.7323, 0.353, 0.5078], ["O", 0.7508, 0.4811, 0.9574], ["Ta", 0.4918, 0.3613, 0.8489], ["O", 0.2784, 0.4315, 0.7918], ["O", 0.6216, 0.462, 0.5836], ["O", 0.1453, 0.5083, 0.8872], ["Ti", 0.5689, 0.1773, 0.6708], ["O", 0.6026, 0.6465, 0.9656], ["O", 0.6063, 0.3106, 0.687], ["O", 0.0935, 0.1655, 0.9874], ["Ta", 0.1323, 0.4273, 0.6618], ["O", 0.2165, 0.7187, 0.9222], ["O", 0.7563, 0.9256, 0.6314], ["O", 0.1461, 0.6086, 0.9829], ["O", 0.1841, 0.8014, 0.843], ["O", 0.821, 0.394, 0.6186], ["O", 0.5327, 0.7188, 0.8102], ["O", 0.1467, 0.6795, 0.6596], ["O", 0.7334, 0.7955, 0.8579], ["Ti", 0.2315, 0.4981, 0.8392], ["Ta", 0.2766, 0.6553, 0.6211], ["O", 0.2183, 0.1836, 0.8855], ["Ti", 0.925, 0.298, 0.6034], ["O", 0.1872, 0.9536, 0.771], ["O", 0.3397, 0.8031, 0.632], ["O", 0.7188, 0.7194, 0.788], ["Ta", 0.2415, 0.9362, 0.8239], ["O", 0.7448, 0.5098, 0.8133], ["Ta", 0.1426, 0.822, 0.5391], ["O", 0.5932, 0.5985, 0.7324], ["O", 0.1348, 0.897, 0.6435], ["O", 0.609, 0.8688, 0.7535], ["O", 0.2276, 0.8204, 0.706], ["Ta", 0.4902, 0.893, 0.8963], ["O", 0.2394, 0.0857, 0.9464], ["O", 0.21, 0.5049, 0.6243], ["Ti", 0.7985, 0.4225, 0.7606], ["O", 0.8859, 0.3499, 0.8154], ["O", 0.2165, 0.0631, 0.6905], ["O", 0.8047, 0.9396, 0.9552], ["O", 0.3599, 0.8605, 0.7998], ["O", 0.8128, 0.3058, 0.9007], ["O", 0.3133, 0.0302, 0.6255], ["O", 0.8605, 0.1454, 0.9612], ["O", 0.2419, 0.203, 0.6024], ["Ta", 0.7746, 0.7673, 0.6347], ["O", 0.3356, 0.4015, 0.8679], ["O", 0.833, 0.6075, 0.6429], ["O", 0.5182, 0.5012, 0.8256], ["O", 0.4151, 0.2265, 0.9437], ["O", 0.3692, 0.5526, 0.9262], ["Ta", 0.7658, 0.0528, 0.6004], ["O", 0.4065, 0.5998, 0.5979], ["O", 0.9774, 0.7493, 0.8098], ["O", 0.4244, 0.1924, 0.8608], ["O", 0.4658, 0.0194, 0.9274], ["O", 0.9989, 0.3041, 0.9318], ["O", 0.1119, 0.5606, 0.8074], ["O", 0.8752, 0.3019, 0.7452], ["Ti", 0.0165, 0.6304, 0.7777], ["Ti", 0.2791, 0.1726, 0.654], ["O", 0.2193, 0.3371, 0.9379], ["O", 0.6469, 0.6276, 0.4753], ["O", 0.9593, 0.1335, 0.8171], ["O", 0.0246, 0.9199, 0.7148], ["O", 0.0435, 0.1381, 0.7475], ["Ta", 0.3701, 0.3956, 0.9311], ["Ta", 0.674, 0.7249, 0.7302], ["O", 0.2255, 0.3072, 0.6821], ["O", 0.0793, 0.6884, 0.732], ["O", 0.5464, 0.0694, 0.4853], ["O", 0.8401, 0.5026, 0.8894], ["Ti", 0.8857, 0.1778, 0.9126], ["O", 0.5139, 0.458, 0.5021], ["O", 0.4316, 0.054, 0.5619], ["O", 0.4654, 0.291, 0.799], ["O", 0.0097, 0.7595, 0.5574], ["O", 0.8915, 0.3777, 0.463], ["O", 0.5616, 0.9261, 0.8459], ["Ti", 0.3853, 0.72, 0.8123], ["O", 0.5393, 0.2585, 0.542], ["O", 0.0499, 0.3278, 0.6313], ["O", 0.0998, 0.1207, 0.4728], ["O", 0.2769, 0.1696, 0.5185], ["O", 0.6359, 0.6012, 0.8807], ["O", 0.9138, 0.5332, 0.757], ["O", 0.3782, 0.8889, 0.4731], ["O", 0.0194, 0.9074, 0.5071], ["O", 0.8122, 0.0813, 0.8781], ["O", 0.9797, 0.5318, 0.9465], ["Ti", 0.6276, 0.6027, 0.8274], ["Ta", 0.8896, 0.8446, 0.5379], ["Ti", 0.876, 0.5615, 0.6951], ["O", 0.1053, 0.3456, 0.7511], ["O", 0.2083, 0.5009, 0.7117], ["Ta", 0.7857, 0.8494, 0.9123], ["O", 0.42, 0.4111, 0.7265], ["O", 0.6294, 0.1261, 0.974], ["O", 0.0184, 0.7101, 0.8937], ["Ta", 0.6706, 0.8569, 0.8135], ["O", 0.3455, 0.6394, 0.677], ["O", 0.0774, 0.9733, 0.8416], ["O", 0.4213, 0.1916, 0.6617]]}, "definitions": "The barrier for holes is the channel's valence edge less the insulator's, and that for electrons is the insulator's conduction edge less the channel's. By our own rule, the glass's valence edge passes over one filled level for every 20 anions, which in oxides usually puts it 0.2 to 0.7 eV under the highest, and with nitrogen can put it further. Its conduction edge passes over up to as many empty levels that are spread over fewer than ten atoms.", "run_times": ["r²SCAN and HSE06 on the channel's crystal in our DFT code (8 atoms): 64 s on 16 vCPUs (AMD EPYC).", "melt, quench and vibrations of the glass with PET-MAD, 6 runs (104 atoms): 1,567 to 2,513 s each on 4 vCPUs (AMD EPYC).", "r²SCAN relaxation of the glass in our DFT code, 6 runs (104 atoms): 155 to 322 s each on 16 vCPUs (AMD EPYC, Intel Xeon).", "levels of the glass in our DFT code, once with HSE06 and twice with dielectric-dependent PBE0, 6 runs (104 atoms): 269 to 443 s each on 16 vCPUs (AMD EPYC, Intel Xeon).", "melt and quench of the insulator on the channel with PET-MAD, 10 runs (256 atoms): 718 to 1,366 s each on 16 vCPUs (AMD EPYC, Intel Xeon).", "r²SCAN relaxation of the stack in our DFT code, 10 runs (256 atoms): 258 to 1,908 s each on 16 vCPUs (AMD EPYC, Intel Xeon)."]}